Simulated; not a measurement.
{"formula": "ZnBeSe2", "space_group": "I-42d", "property": "phonon spectrum", "method": {"name": "harmonic phonons by finite displacements in r²SCAN", "program": "The DFT code for the forces and phonopy 4.13 for the interpolation, with our own scripts for the force constants and sums", "known_error": "In our tests of r²SCAN on insulators without moments, the highest optical frequency at Γ, without any longitudinal shift, was typically 1.3% from the measured one (91 crystals) and the entropy at 298 K 1.2% (62), with nine in ten within about 6 and 4%, but one soft polar mode was 30% too low."}, "notes": ["The force constants are from frozen waves at 4 distinct wavevectors, on a superlattice that is at least 10 Å across.", "The LO–TO splitting is from Born charges and ε∞ found by perturbation theory with r²SCAN.", "The optical frequencies at Γ are without the shift of the longitudinal modes.", "The sums over the modes are given whether or not the crystal survives to each temperature, and leave out anharmonicity and thermal expansion.", "An instability between the calculated wavevectors could be missed, as could a weak one to a uniform strain.", "The Debye temperature is that of a Debye spectrum with the same mean frequency, and can lie far from the usual one, which rests on the sound waves.", "The dispersion's lines are in the reciprocal axes of the conventional cell, and run from Γ up to the wave that doubles the primitive cell. A point with * is interpolated, which is least sure for the lowest branches, and can make a real mode imaginary. At ζ = 0 the longitudinal modes have their shift for that direction.", "Wavevectors q are in the reciprocal axes of the conventional cell.", "The remaining notes are on the crystal's structure and ground state.", "The gap in r²SCAN is typically 20 to 30% too narrow, by our tests."], "values": {"has_imaginary_modes": false, "highest_frequency_cm-1": 519, "optical_frequencies_at_gamma_cm-1": [90, 90, 115, 122, 145, 145, 189, 190, 208, 211, 211, 218, 218, 222, 228, 440, 440, 454, 483, 483, 512], "highest_longitudinal_frequency_at_gamma_cm-1": 519, "frequencies_at_zone_boundary_cm-1": {"q = (1/2, 1/2, 0)": [69, 69, 73, 73, 88, 88, 128, 128, 168, 168, 202, 202, 216, 216, 217, 217, 226, 226, 453, 453, 475, 475, 508, 508], "q = (0, 0, 1)": [72, 72, 81, 81, 96, 96, 124, 124, 147, 147, 209, 209, 215, 215, 216, 216, 222, 222, 428, 428, 505, 505, 516, 516], "q = (1/2, 0, 1/2)": [72, 79, 87, 97, 98, 114, 133, 140, 149, 155, 178, 193, 204, 204, 226, 229, 231, 234, 435, 453, 468, 481, 485, 518]}, "dispersion_cm-1": {"(ζ, 0, 0)": {"ζ = 0": [0, 0, 0, 90, 91, 115, 122, 145, 148, 189, 190, 208, 211, 216, 218, 222, 228, 229, 440, 444, 454, 483, 512, 519], "ζ = 1/4*": [45, 50, 68, 91, 94, 112, 119, 142, 144, 181, 187, 199, 207, 211, 225, 227, 229, 231, 438, 451, 452, 482, 500, 518], "ζ = 1/2*": [70, 82, 84, 91, 112, 120, 121, 137, 140, 169, 178, 190, 204, 205, 227, 228, 232, 234, 434, 453, 470, 476, 488, 518], "ζ = 3/4*": [75, 81, 82, 93, 95, 105, 121, 128, 155, 157, 186, 196, 209, 212, 222, 223, 228, 230, 430, 441, 489, 489, 505, 519], "ζ = 1": [72, 72, 81, 81, 96, 96, 124, 124, 147, 147, 209, 209, 215, 215, 216, 216, 222, 222, 428, 428, 505, 505, 516, 516]}, "(ζ, ζ, 0)": {"ζ = 0": [0, 0, 0, 90, 91, 115, 122, 145, 148, 189, 190, 208, 211, 216, 218, 222, 228, 229, 440, 444, 454, 483, 512, 519], "ζ = 1/8*": [28, 36, 53, 90, 94, 112, 120, 144, 145, 185, 188, 203, 214, 215, 217, 218, 229, 235, 441, 447, 453, 485, 506, 516], "ζ = 1/4*": [52, 67, 81, 89, 99, 107, 116, 129, 145, 183, 191, 194, 212, 213, 218, 221, 231, 236, 442, 451, 459, 487, 499, 509], "ζ = 3/8*": [68, 73, 80, 83, 87, 98, 115, 140, 144, 183, 192, 199, 213, 213, 221, 223, 228, 228, 445, 457, 468, 483, 505, 505], "ζ = 1/2": [69, 69, 73, 73, 88, 88, 128, 128, 168, 168, 202, 202, 216, 216, 217, 217, 226, 226, 453, 453, 475, 475, 508, 508]}, "(0, 0, ζ)": {"ζ = 0": [0, 0, 0, 90, 90, 115, 127, 145, 145, 189, 190, 208, 211, 211, 218, 218, 228, 233, 440, 440, 483, 483, 502, 512], "ζ = 1/4*": [23, 23, 36, 90, 90, 112, 125, 142, 142, 192, 192, 203, 212, 212, 218, 218, 228, 232, 437, 437, 489, 489, 502, 512], "ζ = 1/2*": [45, 45, 69, 88, 88, 106, 122, 135, 135, 188, 198, 198, 213, 213, 217, 217, 228, 228, 432, 432, 501, 501, 502, 510], "ζ = 3/4*": [63, 63, 84, 84, 90, 100, 127, 127, 127, 170, 205, 205, 214, 214, 216, 216, 224, 225, 429, 429, 503, 507, 512, 512], "ζ = 1": [72, 72, 81, 81, 96, 96, 124, 124, 147, 147, 209, 209, 215, 215, 216, 216, 222, 222, 428, 428, 505, 505, 516, 516]}}, "density_of_states": {"bin_width_cm-1": 40, "percent_of_modes": [0, 9, 17, 10, 13, 25, 0, 0, 0, 0, 3, 9, 13]}, "mean_frequency_cm-1": 235, "mean_frequency_by_element_cm-1": {"Zn": 152, "Be": 456, "Se": 167}, "debye_temperature_of_the_mean_frequency_K": 451, "widest_gap_cm-1": 192, "branch_groups": [{"branches": 18, "range_cm-1": [0, 236], "kinetic_energy_percent": {"Se": 65, "Zn": 33}}, {"branches": 6, "range_cm-1": [428, 519], "kinetic_energy_percent": {"Be": 94}}], "zero_point_energy_meV_per_atom": 43.8, "vibrational_free_energy_meV_per_atom": {"50 K": 43, "100 K": 40, "200 K": 25, "298 K": 0, "600 K": -118, "1000 K": -331}, "vibrational_entropy_J_per_K_mol_atoms": {"50 K": 2.8, "100 K": 9.2, "200 K": 20.3, "298 K": 28.6, "600 K": 44.8, "1000 K": 57.2}, "isochoric_heat_capacity_J_per_K_mol_atoms": {"50 K": 5.8, "100 K": 12.8, "200 K": 19.2, "298 K": 21.8, "600 K": 24.1, "1000 K": 24.6}, "isochoric_specific_heat_at_298_K_J_per_g_K": 0.376, "mean_on_site_force_constant_N_per_m": {"Zn": 107, "Be": 115, "Se": 156}, "rms_displacement_along_one_axis_at_298_K_Å": {"Zn": 0.1, "Be": 0.097, "Se": 0.083}, "rms_displacement_along_one_axis_at_0_K_Å": {"Zn": 0.046, "Be": 0.069, "Se": 0.04}, "rms_displacement_by_axis_at_298_K_Å": {"Zn": {"c": 0.102, "perpendicular to c": 0.099}, "Be": {"c": 0.097, "perpendicular to c": 0.098}, "Se": {"c": 0.083, "perpendicular to c": 0.082}}}, "structure": {"cell": {"a": 5.434, "c": 10.711}, "sites": [["Zn", "4a", 0, 0, 0], ["Be", "4b", 0, 0, 0.5], ["Se", "8d", 0.2815, 0.25, 0.125]], "relaxed_in": "r²SCAN", "starting_structure": "a calculated one, made by putting other elements into a structure from the Materials Project or the Crystallography Open Database and relaxing it with the learned potential PET-OMat"}, "ground_state": {"method": "r²SCAN", "program": "dft", "energy_above_hull_meV_per_atom": 10, "magnetic_order": "none"}, "notes_on_the_results": {"notes": ["The zone's boundary is listed only where a wave doubles the cell. The softest mode there has 50% of its kinetic energy on Se and 49% on Zn. Zn moves furthest."]}, "run_times": {"this_property": ["r²SCAN single point, 9 runs (8 atoms, 128 k-points): 11 to 22 s each on 4 vCPUs (AMD EPYC), summing to 2.5 min.", "r²SCAN single point, 23 runs (16 atoms, 64 k-points): 10 to 19 s each on 16 vCPUs (AMD EPYC), summing to 5.6 min.", "r²SCAN DFPT permittivity and Born charges with their ground state (8 atoms, 75 k-points, further k-points of its own for the field's response): 22 s on 4 vCPUs (AMD EPYC).", "phonopy, phonon spectrum and thermal properties from given force constants (8 atoms): 2 s on 4 vCPUs (AMD EPYC).", "phonopy, phonon density of states from given force constants (8 atoms): 2 s on 4 vCPUs (AMD EPYC).", "phonopy, phonon dispersion from given force constants (8 atoms): 2 s on 4 vCPUs (AMD EPYC).", "Together these used 1.7 vCPU-hours."]}}